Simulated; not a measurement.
{"formula": "Na6OSI2", "space_group": "Fm-3m", "property": "band gap", "method": {"name": "HSE06, without phonons or spin–orbit coupling, but for the values that name the coupling", "program": "dft", "known_error": "In our tests on 150 semiconductors to which it gave 1 to 4 eV, HSE06 missed the measured gap by 0.3 eV on average, and was up to about 1 eV too narrow in ionic ones."}, "notes": ["The change that spin–orbit coupling makes to the gap is from HSE06 made self-consistent with it.", "In our tests on 16 gaps under 4 eV, HSE06 with the coupling was 0.2 eV narrower than measured on average, and it can be 1 eV narrower in an ionic crystal."], "values": {"band_gap_eV": 3.46, "gap_type": "direct", "valence_top_at": "Γ", "conduction_bottom_at": "Γ", "least_direct_gap_eV": 3.46, "band_gap_with_spin_orbit_eV": 3.38, "least_direct_gap_with_spin_orbit_eV": 3.38}, "structure": {"cell": {"a": 9.909}, "sites": [["Na", "24e", 0.2309, 0, 0], ["O", "4a", 0, 0, 0], ["S", "4b", 0.5, 0.5, 0.5], ["I", "8c", 0.25, 0.25, 0.25]], "relaxed_in": "r²SCAN", "starting_structure": "a calculated one from the Open Quantum Materials Database"}, "ground_state": {"method": "r²SCAN", "program": "dft", "energy_above_hull_meV_per_atom": 25, "band_gap_eV": 2.95, "band_gap_with_spin_orbit_eV": 2.9, "magnetic_order": "none"}, "run_times": {"this_property": ["HSE06 single point, 2 runs (10 atoms): 7 s (16 k-points) and 13 s (4×4×4 k-mesh) on 16 vCPUs (Intel Xeon).", "HSE06+SOC single point (10 atoms, 16 k-points): 19 s on 16 vCPUs (AMD EPYC).", "Together these used 10 vCPU-minutes."]}}